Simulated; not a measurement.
{"formula": "NbS2", "space_group": "R-3m", "property": "plasma frequency and Fermi velocity", "method": {"name": "r²SCAN+rVV10", "program": "The DFT code and BoltzTraP2 26.3.1", "known_error": "In our tests on 28 metals, its plasma frequencies missed the measured ones by 13% in the median and were mostly too high, most of all in the magnets Fe and FeSn, at 1.7 and 2.6 times the measured."}, "notes": ["BoltzTraP2 interpolated the bands from 198 irreducible k-points. The sums over the Fermi surface are at 300 K, without spin–orbit coupling. The plasma frequency is Drude's, unscreened. All electrons are taken to have one mean free path λ, which isn't calculated. Correlations that make electrons heavier are left out.", "The remaining notes are on the crystal's structure and ground state.", "A crystal with this formula and space group has been made, but this one began from another, predicted structure, and needn't have the same arrangement of atoms."], "caution": "The crystal's structure or ground state is in some doubt; see the notes after the results.", "structure": {"cell": {"a": 3.374, "c": 36.021}, "sites": [["Nb", "6c", 0, 0, 0.0822], ["S", "6c", 0, 0, 0.2087], ["S", "6c", 0, 0, 0.3731]], "relaxed_in": "r²SCAN+rVV10", "starting_structure": "a calculated one from the Alexandria database"}, "values": {"plasma_frequency_eV": 4.36, "rms_fermi_velocity_1e5_m_per_s": 4.71, "resistivity_times_mean_free_path_1e-16_ohm_m2": 13.0, "lowest_plasma_frequency_eV": 1.32, "highest_plasma_frequency_eV": 5.26, "resistivity_times_mean_free_path_along_best_axis_1e-16_ohm_m2": 9.01, "resistivity_times_mean_free_path_along_worst_axis_1e-16_ohm_m2": 114}, "ground_state": {"method": "r²SCAN+rVV10", "program": "dft", "energy_above_hull_meV_per_atom": 46, "magnetic_order": "none"}, "notes_on_the_results": {"notes": ["The plasma frequency is 5.26 eV in the ab plane and 1.32 along c, with a root mean square of 4.36. On their own k-mesh, these sums have 0.65 states per eV and atom at the Fermi level.", "The resistivity times λ is 9.01 × 10⁻¹⁶ Ω m² in the ab plane and 114 along c, with a harmonic mean of 13.0.", "The remaining notes are on the crystal's structure and ground state.", "The crystal lies 46 meV per atom above another structure of this formula, one from the Materials Project in space group P6_3/mmc."]}, "run_times": {"this_property": ["r²SCAN+rVV10 single point with band energies (6 atoms, 432 k-points, bands at 72 k-points): 13 s on 4 vCPUs (Intel Xeon).", "r²SCAN+rVV10 single point with band energies, 2 runs (6 atoms, 432 k-points): 6 s (bands at 198 k-points) and 7 s (bands at 320 k-points) on 16 vCPUs (Intel Xeon).", "BoltzTraP2, band interpolation and Boltzmann transport, 2 runs (6 atoms, 5 bands): 3 s (72 irreducible k-points) and 3 s (198 irreducible k-points) on 4 vCPUs (AMD EPYC).", "Together these used 4.7 vCPU-minutes."]}}